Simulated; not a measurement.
{"formula": "Ni4O(PO4)2", "space_group": "P-1", "property": "Bader charges", "method": {"name": "r²SCAN+U (U = 2.4 eV on Ni), with Bader's analysis of the density", "program": "our DFT code", "known_error": "In our tests on over 100 crystals, our DFT code's and VASP's mean charges of an element differed by 0.01 e in the median, and by about 0.3 e at most, in perchlorates, where our DFT code's match a calculation with all the electrons."}, "notes": ["Sites are numbered by element in the order of the structure's list, and are given only where an element's atoms differ by 0.05 e or more.", "A Bader charge is not an oxidation state: in a salt it's usually smaller, and in an alloy it also counts how the atoms share the space.", "Our own script averages the atoms' charges, and gives any maximum of the density on a bond between two like atoms of a non-metal or metalloid to those atoms.", "The remaining notes are on the crystal's structure and ground state.", "In our tests on oxides of divalent Mn or Ni, the gap in r²SCAN with a U was mostly too narrow, by up to 1.8 eV.", "r²SCAN+U can choose the wrong magnetic order, or give one to a crystal that really has none."], "caution": "The crystal's structure or ground state is in some doubt; see the notes after the results.", "values": {"mean_charges_e": {"Ni": 1.38, "P": 3.88, "O": -1.48}, "charges_of_unlike_sites_e": {"O1": -1.51, "O2": -1.5, "O3": -1.49, "O4": -1.27, "O5": -1.51, "O6": -1.5, "O7": -1.51, "O8": -1.5, "O9": -1.5}, "mean_basin_volumes_Å3": {"Ni": 9.9, "P": 2.8, "O": 13.2}}, "structure": {"cell": {"a": 5.963, "b": 7.556, "c": 8.315, "alpha": 99.71, "beta": 110, "gamma": 104.51}, "sites": [["Ni", "2i", 0.0515, 0.3448, 0.2155], ["Ni", "2i", 0.1467, 0.8911, 0.5841], ["Ni", "2i", 0.4253, 0.8813, 0.0998], ["Ni", "2i", 0.4254, 0.6466, 0.7772], ["P", "2i", 0.1086, 0.273, 0.8403], ["P", "2i", 0.4729, 0.2857, 0.5643], ["O", "2i", -0.0026, 0.1058, 0.6723], ["O", "2i", 0.0556, 0.7504, 0.0499], ["O", "2i", 0.1278, 0.4631, 0.7906], ["O", "2i", 0.2922, 0.8587, 0.8346], ["O", "2i", 0.2054, 0.2837, 0.4492], ["O", "2i", 0.374, 0.2773, 0.9585], ["O", "2i", 0.3663, 0.7171, 0.5463], ["O", "2i", 0.3954, 0.53, 0.2774], ["O", "2i", 0.4569, 0.1157, 0.6432]], "relaxed_in": "r²SCAN+U (U = 2.4 eV on Ni)", "starting_structure": "a calculated one from the Materials Project"}, "ground_state": {"method": "r²SCAN+U", "program": "our DFT code", "energy_above_hull_meV_per_atom": 41, "magnetic_order": "antiferromagnetic"}, "notes_on_the_results": {"notes": ["The remaining notes are on the crystal's structure and ground state.", "The crystal's relaxation moved far from the starting structure."]}, "run_times": {"this_property": ["Our DFT code, r²SCAN+U single point with Bader charges (60 atoms, 60 k-points, spin-polarised): 3.0 min on 16 vCPUs (AMD EPYC)."]}}